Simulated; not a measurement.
{"formula": "K4UPu3O12", "space_group": "Immm", "property": "band gap", "method": {"name": "HSE06, without phonons or spin–orbit coupling", "program": "dft", "known_error": "We have no test on such magnets, and in our tests on four magnetic dioxides of actinides HSE06 missed the measured gap by 0.3 eV on average."}, "notes": ["Whether the gap is direct is left open, since the calculated cell is nearly 4 copies of a smaller one, whose bands it folds together.", "HSE06 with spin–orbit coupling isn't set up here for magnets.", "Spin–orbit coupling, which is left out, splits a partly filled f shell, and may change this gap markedly.", "The remaining notes are on the crystal's structure and ground state.", "A partly filled 5f shell has several states in r²SCAN, and a calculation can end in one that is up to 0.1 eV per atom above the lowest, with another gap and another ranking of the magnetic orders. An order of the 5f electrons can distort a crystal far more here than it really does: in our tests it strained a cubic one by 3.5%.", "r²SCAN puts the filled 5f levels of plutonium too high and the empty ones too low, so the real gap may be much wider than r²SCAN's, as it was by 1.5 to 2 eV in our tests of three dioxides.", "r²SCAN can choose the wrong magnetic order, or give one to a crystal that really has none."], "caution": "The crystal's structure or ground state is in some doubt; see the notes after the results.", "values": {"band_gap_eV": 2.18, "gap_type": null, "least_direct_gap_eV": null, "band_gap_with_spin_orbit_eV": null}, "structure": {"cell": {"a": 8.581, "b": 8.588, "c": 8.589}, "sites": [["K", "8k", 0.25, 0.25, 0.25], ["U", "2a", 0, 0, 0], ["Pu", "2b", 0, 0.5, 0.5], ["Pu", "2c", 0.5, 0.5, 0], ["Pu", "2d", 0.5, 0, 0.5], ["O", "4e", 0.2421, 0, 0], ["O", "4f", 0.2506, 0.5, 0], ["O", "4g", 0, 0.248, 0], ["O", "4h", 0, 0.237, 0.5], ["O", "4i", 0, 0, 0.2365], ["O", "4j", 0.5, 0, 0.2295]], "relaxed_in": "r²SCAN", "starting_structure": "a calculated one from the Alexandria database"}, "ground_state": {"method": "r²SCAN", "program": "dft", "energy_above_hull_meV_per_atom": 39, "band_gap_eV": 0.44, "magnetic_order": "ferromagnetic"}, "notes_on_the_results": {"notes": ["The remaining notes are on the crystal's structure and ground state.", "The crystal's relaxation began in space group Im-3m with 20 atoms in the primitive cell, and didn't keep that symmetry.", "The ground state's moments on plutonium are the spins alone, without the orbital moments that spin–orbit coupling brings. The real moments on plutonium, and their order, may be quite different, or they may vanish.", "The gap depends on the magnetic order: on the k-points of the final runs in r²SCAN, an order with opposed spins at +14.4 meV per Pu has a gap about 0.3 eV wider than the given order's."]}, "run_times": {"this_property": ["HSE06 single point with band energies, 2 runs (20 atoms, 3×3×3 k-mesh, bands at 6 k-points, spin-polarised): 3.9 to 5.4 min each on 16 vCPUs.", "PBEsol+U single point, 2 runs (20 atoms, 2×2×2 k-mesh, spin-polarised): 12 to 13 s each on 4 vCPUs (AMD EPYC).", "PBEsol+U search for the lowest filling of the orbitals (20 atoms, 2×2×2 k-mesh, spin-polarised, light settings): 3.4 min on 4 vCPUs (AMD EPYC).", "Together these used 2.7 vCPU-hours."]}}